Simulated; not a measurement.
{"formula": "EuBi2S4", "space_group": "Pnma", "property": "refractive index and optical absorption", "method": {"name": "r²SCAN by independent particles, moved to HSE06's gap, without excitons, local fields, phonons or spin–orbit coupling", "program": "dft", "known_error": "Our tests don't cover a spectrum that fails its checks."}, "notes": ["Coordinates of k are in the reciprocal axes of the conventional cell.", "The remaining notes are on the crystal's structure and ground state.", "r²SCAN can make the volume of a compound of divalent Eu 5% too small.", "r²SCAN puts europium's filled 4f states too high, so the real gap may be much wider than r²SCAN's.", "r²SCAN can choose the wrong magnetic order, or give one to a crystal that really has none."], "caution": "Some of these results are doubtful; see the notes after them.", "values": {"refractive_index_at_589_nm": null, "onset_of_direct_absorption_at_1_per_μm_eV": null}, "structure": {"cell": {"a": 11.653, "b": 4.082, "c": 14.579}, "sites": [["Eu", "4c", 0.2319, 0.25, 0.1533], ["Bi", "4c", 0.3878, 0.25, 0.405], ["Bi", "4c", 0.4356, 0.25, 0.8916], ["S", "4c", 0.1755, 0.25, 0.514], ["S", "4c", 0.2409, 0.25, 0.8005], ["S", "4c", 0.4448, 0.25, 0.59], ["S", "4c", 0.4847, 0.25, 0.2118]], "relaxed_in": "r²SCAN", "starting_structure": "a calculated one from the Materials Project"}, "ground_state": {"method": "r²SCAN", "program": "dft", "energy_above_hull_meV_per_atom": 20, "magnetic_order": "ferromagnetic", "kind_of_order_is_decided_in_this_method": false}, "notes_on_the_results": {"notes": ["The unshifted direct gap is under 0.15 eV. The dipoles grow as one over that gap, and a shift doesn't shrink them, so the absorption near the edge can be far too high. So none of the figures in these notes is given as a value.", "Optical spectrum by independent particles, in the DFT code with r²SCAN, without excitons, local fields, phonons or spin–orbit coupling. Every transition is moved up by 1.19 eV, which makes the least direct gap 1.26 eV, as in HSE06. The band gap in HSE06 is 1.18 eV, and without phonons nothing is absorbed between the two.", "The transition across r²SCAN's least direct gap, at a point near k = (0.4, 0, 0), is forbidden or nearly so: its Kane energy 2|p|²/m is under 0.01 eV. The first one at that point whose mean Kane energy is 1 eV or more lies 1.74 eV higher.", "Averaged over polarisations, absorption reaches 1 per μm (10⁴ cm⁻¹) at 1.28 eV, which is 0.10 eV above the band gap of 1.18 eV, and 10 per μm at 1.43 eV. At 589 nm (2.10 eV) it is 12 per μm.", "The polarisations' onsets lie close together: their spread, from where one reaches 1 per μm to where all do, is 0.03 eV.", "Up to 8 eV, the mean ε₂, smoothed by 0.1 eV, has peaks of 8.5 at 1.7 eV, 2.4 at 2.5 eV and 17 at 5.6 eV.", "With the ions held, the mean permittivity is 10.94 in the static limit, for a long-wave index of 3.31 and a birefringence of 0.166. At 589 nm the mean refractive index is 2.61 (2.75 along a, 2.50 along b and 2.58 along c), with a birefringence of 0.248. That photon's energy lies above the direct gap, so the index there is the real part of a complex one, and can change fast with the wavelength. The mean index rises by 0.0715 from 656 to 486 nm, for an Abbe number of 22.6, which doesn't count, since the crystal absorbs at or near those wavelengths.", "Sunlight (AM1.5G) offers 40.9 mA/cm² above the band gap of 1.18 eV, of which a film 500 nm thick on a mirror, with no reflection at its front, absorbs 36.4 by direct transitions. With only the radiative loss of a perfect absorber with that gap, the film's efficiency would be 29.6%.", "The shift exceeds the gap that it corrects, so the strength of the absorption near the edge is uncertain. In a magnet one shift for all transitions is crude, and those within an ion's own shell, which colour many such crystals, are missing. With Bi, spin–orbit coupling could lower the edge by anything from almost nothing to about 1.2 eV, and no value from this spectrum is corrected for that. If p, d or f levels of Bi form a band edge, spin–orbit coupling mixes them, which can brighten a weak or forbidden transition, though not one that parity forbids. r²SCAN misplaces the f levels of Eu, so the transitions from or to them are unreliable.", "The remaining notes are on the crystal's structure and ground state.", "Learned potentials relaxed some other structures of this formula and put them higher, and DFT didn't calculate them, so one may still be lower.", "The magnetic order is undecided, since the lowest states are too close to rank with confidence."]}, "run_times": {"this_property": ["HSE06 single point with band energies (28 atoms, 12 k-points, bands at 7 k-points, spin-polarised): 83 s on 32 vCPUs (AMD EPYC).", "r²SCAN single point with independent-particle optics (28 atoms, 144 k-points, 72-point k-mesh for the optics, 330 bands, k·p interpolation between the k-points, spin-polarised): 3.1 min on 16 vCPUs (AMD EPYC).", "r²SCAN single point with independent-particle optics (28 atoms, 144 k-points, 1 k-point for the optics, 83 empty bands, spin-polarised): 2.7 min on 16 vCPUs (AMD EPYC).", "Together these used 2.3 vCPU-hours."]}}